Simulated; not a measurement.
{"formula": "Sc3RuPd2Ge3", "space_group": "Amm2", "property": "orbital make-up of the electronic states", "method": {"name": "r²SCAN, with Löwdin's projections of the states", "program": "our DFT code", "known_error": "In our tests on 61 crystals, our DFT code and VASP agreed within 0.05 eV on a centre and 1 point on a share nine times in ten, but another choice of orbitals often changes a share by 10 to 60% of itself, and typically moves a centre by 0.1 eV, or by 0.3 for an early metal's d and 0.7 for a metal's p."}, "notes": ["Our DFT code projects the states on free atoms' orbitals, made orthogonal by Löwdin's method, and our own script averages over energy, so counts and shares are approximate.", "A shell's centre is the mean energy of the middle 80% of its filled states, over all its element's atoms, and its marks are the means around their 10% and 90% points. Its count includes its share of the bonds, so a formally empty shell has one too.", "Energies are from the Fermi level, and states are counted down to −12 eV, or −17 for Sc 3d, Ge 4s and Ge 4p. A shell may have gaps between its marks, so its centre is a mean and needn't be a level. Weight in a distant band can pull a mark far out, and the centre too.", "Densities of states are of both spins, and are converged to about 5%, except beside narrow peaks and in dips. Those at the Fermi level are averaged over about 0.1 eV, so beside a steep edge they take in its tail.", "The rest of the states lies in shells that aren't named, such as most elements' outer s, or in no orbital, as between the atoms. Most metals' empty p shells aren't projected on, so their neighbours' counts and shares take in part of that weight.", "The d shell of Sc is wide enough to take in part of the neighbours' states, so its weight in the filled states and at the Fermi level can be too high."], "structure": {"cell": {"a": 3.861, "b": 11.646, "c": 6.735}, "sites": [["Sc", "2a", 0, 0, 0], ["Sc", "4d", 0, 0.2084, 0.3646], ["Ru", "2b", 0.5, 0, 0.3327], ["Pd", "4e", 0.5, 0.124, 0.6997], ["Ge", "2a", 0, 0, 0.5666], ["Ge", "4e", 0.5, 0.1647, 0.0772]], "relaxed_in": "r²SCAN", "starting_structure": "a calculated one from the Open Quantum Materials Database"}, "values": {"filled_shells": {"Sc 3d": {"electrons_per_atom": 1.8, "centre_eV": -2.1, "lower_mark_eV": -6.3, "upper_mark_eV": -0.4}, "Ru 4d": {"electrons_per_atom": 7.5, "centre_eV": -2.26, "lower_mark_eV": -4.6, "upper_mark_eV": -0.6}, "Pd 4d": {"electrons_per_atom": 9.2, "centre_eV": -3.65, "lower_mark_eV": -5.1, "upper_mark_eV": -2.0}, "Ge 4s": {"electrons_per_atom": 1.4, "centre_eV": -9.16, "lower_mark_eV": -10.2, "upper_mark_eV": -4.8}, "Ge 4p": {"electrons_per_atom": 3.2, "centre_eV": -3.08, "lower_mark_eV": -5.3, "upper_mark_eV": -0.8}}, "states_at_the_fermi_level_per_eV_per_atom": 0.45, "mean_states_per_eV_per_atom_in_ranges_from_the_fermi_level": {"−1.5 to 0 eV": 0.62, "−0.3 to 0 eV": 0.51, "0 to 0.3 eV": 0.38, "0 to 1.5 eV": 0.46}, "shares_at_the_fermi_level_percent": {"Sc 3d": 33, "Ge 4p": 24, "Ru 4d": 19, "Pd 4d": 16, "Ge 4s": 2, "the rest": 6}, "states_at_the_fermi_level_per_eV_per_atom_of_its_element": {"Sc 3d": 0.44, "Ru 4d": 0.78, "Pd 4d": 0.33, "Ge 4s": 0.029, "Ge 4p": 0.32}}, "ground_state": {"method": "r²SCAN", "program": "our DFT code", "energy_above_hull_meV_per_atom": 9, "magnetic_order": "none"}, "notes_on_the_results": {"notes": ["Within 1.5 eV of the Fermi level the density of states, per eV and atom and averaged over about 0.1 eV, is highest (0.81) at −1.15 eV. Within 1.5 eV of the Fermi level it is lowest (0.22) at +1.15 eV."]}, "run_times": {"this_property": ["Our DFT code, r²SCAN single point with density of states (9 atoms, 324 k-points, 2,057-point k-mesh for the density of states): 38 s on 16 vCPUs (AMD EPYC)."]}}